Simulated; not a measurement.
{"formula": "Na3PbIn3Br8", "space_group": "R-3m", "property": "band gap", "method": {"name": "HSE06, without phonons or spin–orbit coupling, but for the values that name the coupling", "program": "dft", "known_error": "In our tests on 31 oxides and halides of Zn, Cd, Ga, In, Ge, Sn or Sb, HSE06's gap was nearly always narrower than the measured one, by 0.55 eV on average."}, "notes": ["HSE06's band edges were sought on its k-mesh, at points where the ground state's bands lie at or near their edges, and where its own levels pointed to a narrower gap. So a place that symmetry doesn't fix is usually taken from those bands, and is only rough.", "The change that spin–orbit coupling makes to the gap is from HSE06 made self-consistent with it.", "In our tests on five halides of Tl or Pb, HSE06's gap with the coupling was 0.4 to 1.0 eV narrower than the measured one.", "Coordinates of k are in the reciprocal axes of the conventional cell."], "values": {"band_gap_eV": 2.9, "gap_type": "indirect", "valence_top_at": "zone-boundary point k = (0, 0, 1.5)", "conduction_bottom_at": "Γ", "least_direct_gap_eV": 3.58, "least_direct_gap_at": "near k = (0, 0, 1.2)", "band_gap_with_spin_orbit_eV": 2.82, "least_direct_gap_with_spin_orbit_eV": 3.21}, "structure": {"cell": {"a": 8.569, "c": 22.84}, "sites": [["Na", "9d", 0.5, 0, 0.5], ["Pb", "3b", 0, 0, 0.5], ["In", "9e", 0.5, 0, 0], ["Br", "6c", 0, 0, 0.2383], ["Br", "18h", 0.1629, 0.8371, 0.0933]], "relaxed_in": "r²SCAN+rVV10", "starting_structure": "a calculated one from the Alexandria database"}, "ground_state": {"method": "r²SCAN+rVV10", "program": "dft", "energy_above_hull_meV_per_atom": 53, "band_gap_eV": 2.43, "band_gap_with_spin_orbit_eV": 2.34, "magnetic_order": "none"}, "run_times": {"this_property": ["HSE06 single point with band energies, 2 runs (15 atoms): 15 s (2×2×2 k-mesh, bands at 1 k-point) and 36 s (25 k-points, bands at 4 k-points) on 16 vCPUs (Intel Xeon).", "HSE06+SOC single point with band energies (15 atoms, 2×2×2 k-mesh, bands at 1 k-point): 43 s on 32 vCPUs (Intel Xeon).", "Together these used 37 vCPU-minutes."]}}